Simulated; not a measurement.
{"property": "XPS core-level shifts at a defect", "host": "SiGe, ordered as zinc blende (the real alloy is random)", "formula": "SiGe", "space_group": "F-43m", "defect": "Sn on a site of Ge next to a vacancy of Si", "symbol": "Sn_Ge–v_Si(-2)", "charge": -2, "series": ["Core-level shifts of Sn in SiGe, ordered as zinc blende (the real alloy is random)", "Core-level shifts of the host's atoms around a guest on a site of Ge next to a vacancy of Si in SiGe, ordered as zinc blende (the real alloy is random)"], "method": "Every value is calculated by DFT, and not measured, in the plane-wave PAW program VASP 6.6.1. The cell has 216 sites, on a lattice from r²SCAN in our DFT code, with one mean-value k-point, a cutoff of 410 eV, a finer grid for the density than usual and the PAW files Ge_GW, Si_GW and Sn_d. The Ge that gets a hole has Ge_d_GW instead, whose d shell is in the valence, both with the hole and without, but not in the relaxation or the table of atoms. The start is the lowest state of this charge in an earlier search of many sites, shapes and spins, in r²SCAN and HSE06. Its relaxation is in the meta-GGA r²SCAN, as a closed shell. That state's bonds, charges and core levels are used to choose at most three atoms, within 5.5 Å of the defect. On that structure, r²SCAN, the screened hybrid HSE06 and the GGA PBEsol give each one's binding energy as the difference of two total energies (ΔSCF), without and with a whole core hole. Its electron leaves the cell, the valence electrons relax, and the atoms and the other core electrons are held. The hole has no spin, and there is no spin–orbit coupling. Such an energy holds a constant of the PAW file, so only its shift is given, from a reference in the same supercell. Our own code aligns each cell with the perfect one by its far atoms' core levels, and takes out the potential of a charged defect's images, as Kumagai and Oba's point charges (Phys. Rev. B 89, 195205) in the crystal's calculated static permittivity. Bader charges are from critic2, with the smooth valence density summed in the whole density's basins, so they can differ from all-electron ones. The warm-ups start from neutral atoms' density, which in a charged cell draws a harmless warning from VASP's mixer (BRMIX).", "definitions": "A positive shift is to a higher binding energy. It's that between two peaks of one sample, with one Fermi level, in the limit of few defects. A defect that moves the Fermi level also moves all the peaks together, which isn't counted. A charged defect's own potential is counted, with no screening by free carriers or by a nearby defect of the other sign. The initial-state part is from the Kohn–Sham core level in the ground state, and the screening part is the rest, which is negative where the electrons screen the hole better than at the reference. The final state is the one that an SCF with a closed shell reached, and there are no satellites, widths or intensities. Few atoms lie beside a dilute defect, so a shift doesn't show that its peak could be seen. A small v is a vacancy.", "lab_check": "This method missed its lab check, whose mark was a mean miss of 25%. On 36 shifts of a host's atom with one or two known bonds changed, r²SCAN's mean miss was 0.63 eV, or 56% of the measured shifts' mean size (59% in HSE06 and 52% in PBEsol). Of the 34 that were measured at 0.3 eV or more, it gave 33 the right sign and 1 almost no shift, but it gave the smaller shift of Si–H in silicon the wrong sign. All are lines of O, C, Si, Ge or As, so no metal's line was checked, and none was measured at a lone defect in a bulk crystal. They are of the same bond at a surface, at an interface or in a film, where its strain, screening and charge differ. Our shift was too large in 13 of the 14 where our defect was charged (mostly O–H), and too small in 15 of the 22 where it was neutral. On 6 shifts between two forms of a guest, mostly in heavily doped or implanted samples, r²SCAN's mean miss was 2.55 eV (89%), with every sign right. Most of that miss is from two shifts in SiO₂ between forms of opposite charge, which it made about 2.5 times too large.", "known_error": "In our tests in r²SCAN, a cell about twice as large moved 35 shifts at 16 charged defects by a mean 0.02 eV (1.5% of their mean size) and at most 0.08, and 12 shifts at 6 neutral ones by a mean 0.04 eV (6%) and at most 0.15, at a deep defect in silicon. A cutoff of 600 eV with harder PAW files for the light elements moved 20 shifts by a mean 0.01 eV (0.7%). Like atoms' core levels in the perfect cells differ by up to 0.04 eV, and mostly by under 0.01, so a shift of under 0.1 eV means little. Searching 61 defects again, with three times the random moves, found a lower state at 7 of their 183 stable charges (4%).", "notes": ["In r²SCAN 0.17 electrons lie in Bader basins with no nucleus, in the vacancy or in bonds, and no atom's charge counts them.", "Of the reference Sn_Ge(0): In the search for starts, the same atoms had a lower state as another defect, so this one is metastable.", "With one k-point, atoms that should be alike beside a deep defect in silicon can differ in their places and shifts, and the most shifted of them is the one given. This host's narrow gap probably gives it the same error.", "In our tests on a few gas molecules, the frozen core of this PAW file for Si made Si 2p shifts about 10% larger than all-electron ΔSCF's in PySCF with bonds to F or Cl, and about 20% with bonds to O."], "lines": [{"line": "Sn 3d", "atom": "Sn1", "which": "the defect's own Sn", "neighbours_in_r²SCAN": "3 Si at 2.74 Å and 3 Ge at 2.92 to 2.93 Å", "Bader_charge_in_r²SCAN_e": 0.56, "against": "the line of Sn_Ge(0) in the same crystal", "shift_eV": {"r²SCAN": -0.41, "HSE06": -0.29}, "no_value": {"PBEsol": "With the core hole, the far atoms feel about half of the usual charge or less, by a rough test of ours. So unless a filled defect level is only polarised, the valence band may have given the defect much of an electron, leaving a hole spread over the cell, whose energy this cell can't give."}, "agreement_between_methods": "The two methods agree on the sign. They span 0.12 eV, or 34% of their mean size.", "parts_in_r²SCAN_eV": {"initial_state": -0.31, "screening": -0.1}, "alignment_and_images_included_in_r²SCAN_eV": -0.42, "reference_sites_in_r²SCAN": [{"neighbours": "4 Si at 2.54 Å"}]}, {"line": "Si 2p", "atom": "Si7", "which": "the Si whose bonds the defect changes most, or one of several such, which is on or near a site of its own, 2.3 Å from the nearest part of the defect", "neighbours_in_r²SCAN": "3 Ge at 2.40 to 2.44 Å and 1 Sn at 2.74 Å", "Bader_charge_in_r²SCAN_e": 0.18, "against": "the line of Si in the perfect crystal", "shift_eV": {"r²SCAN": -0.91, "HSE06": -0.9, "PBEsol": -0.83}, "agreement_between_methods": "The three methods agree on the sign. They span 0.08 eV, or 9% of their mean size.", "parts_in_r²SCAN_eV": {"initial_state": -0.75, "screening": -0.16}, "alignment_and_images_included_in_r²SCAN_eV": -0.38, "reference_sites_in_r²SCAN": [{"neighbours": "4 Ge at 2.40 Å", "Bader_charge_e": 0.35}]}, {"line": "Ge 2p", "atom": "Ge2", "which": "the Ge whose bonds the defect changes most, or one of several such, which is on or near a site of its own, 2.2 Å from the nearest part of the defect", "neighbours_in_r²SCAN": "3 Si at 2.40 to 2.44 Å and 1 Sn at 2.93 Å", "Bader_charge_in_r²SCAN_e": -0.28, "against": "the line of Ge in the perfect crystal", "shift_eV": {"r²SCAN": -1.11, "HSE06": -1.11, "PBEsol": -1.02}, "agreement_between_methods": "The three methods agree on the sign. They span 0.09 eV, or 8% of their mean size.", "parts_in_r²SCAN_eV": {"initial_state": -0.96, "screening": -0.15}, "alignment_and_images_included_in_r²SCAN_eV": -0.38, "reference_sites_in_r²SCAN": [{"neighbours": "4 Si at 2.40 Å", "Bader_charge_e": -0.35}]}], "structure_in_r²SCAN": {"shape": "One Sn lies between the sites, with 3 Si at 2.74 Å and 3 Ge at 2.92 to 2.93 Å. A 4-fold site of Si is empty, 1.40 Å from the Sn. A 4-fold site of Ge is empty, 1.00 Å from the Sn. The two empty sites are 2.40 Å apart.", "largest_force_eV_per_Å": 0.03, "triplet_above_the_closed_shell_at_this_structure_and_k_point_eV": 0.58, "references": {"Sn_Ge(0)": "One Sn lies on a 4-fold site of Ge, with 4 Si at 2.54 Å."}, "primitive_cell_Å": ["2.7734 -2.7734 0.0000", "-2.7734 0.0000 -2.7734", "2.7734 2.7734 0.0000"], "supercell_matrix": [[3, 6, 3], [3, 0, 3], [3, 0, -3]], "nearest_image_Å": 16.6}, "run_times": ["r²SCAN relaxation in VASP, with core levels and a triplet's single point, 2 runs (215 to 216 atoms): 1,341 to 1,395 s each on 16 vCPUs (AMD EPYC).", "r²SCAN relaxation of the perfect cell in VASP, with core levels (216 atoms): 697 s on 16 vCPUs (AMD EPYC).", "r²SCAN single point in VASP, and its Bader charges in critic2, 3 runs (215 to 216 atoms): 657 to 859 s each on 16 vCPUs (AMD EPYC).", "r²SCAN single points without a core hole and with each, in VASP, from a semilocal warm-up, 5 runs (215 to 216 atoms): 925 to 2,146 s each on 16 vCPUs (AMD EPYC, Intel Xeon).", "HSE06 single point without a core hole, in VASP, from a semilocal warm-up, 5 runs (215 to 216 atoms): 1,631 to 1,942 s each on 16 vCPUs (AMD EPYC, Intel Xeon).", "HSE06 single point with a core hole, in VASP, from a semilocal warm-up, 6 runs (215 to 216 atoms): 1,538 to 2,225 s each on 16 vCPUs (AMD EPYC).", "PBEsol single points without a core hole and with each, in VASP, from a semilocal warm-up, 5 runs (215 to 216 atoms): 280 to 847 s each on 16 vCPUs (AMD EPYC, Intel Xeon).", "PBEsol single point without a core hole, in VASP, from a semilocal warm-up (216 atoms): 227 s on 16 vCPUs (Intel Xeon)."]}